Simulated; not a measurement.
{"formula": "BaTh2S5", "space_group": "P2_1/c", "property": "electric field gradients and quadrupole couplings", "method": {"name": "r²SCAN+rVV10", "program": "dft", "known_error": "In our tests on 74 crystals, 83 quadrupole couplings of various elements lay typically 10% from the measured ones, and within 25% four times in five, though small ones can be far off."}, "notes": ["The gradients are for atoms at rest. Vzz is the tensor's principal value of largest size. A coupling is the size of eQVzz/h, for the isotope's tabulated quadrupole moment Q (Stone, IAEA, INDC(NDS)-0833, 2021). A site's number counts its element's sites in the structure's order.", "Spin–orbit coupling is left out, which can move the gradients at and beside Th. In our tests it moved some heavy elements' by next to nothing, and Bi's in Bi₂Se₃ by over half.", "We haven't compared a gradient at Th1 and Th2 with measurement, so the known error doesn't cover it.", "The remaining notes are on the crystal's structure and ground state.", "The gap in r²SCAN+rVV10 is typically 20 to 30% too narrow, by our tests."], "caution": "Some of these results are doubtful; see the notes after them.", "values": {"sites": {"Ba": {"Vzz_1e21_V_per_m2": 7.64, "asymmetry": 0.23, "isotope": "137Ba", "quadrupole_coupling_size_MHz": 43.6, "highest_NQR_line_MHz": 22.0}, "Th1": {"Vzz_1e21_V_per_m2": 18.2, "asymmetry": 0.54, "isotope": "229Th", "quadrupole_coupling_size_MHz": 1368, "highest_NQR_line_MHz": 391}, "Th2": {"Vzz_1e21_V_per_m2": 16.4, "asymmetry": 0.58, "isotope": "229Th", "quadrupole_coupling_size_MHz": 1231, "highest_NQR_line_MHz": 349}, "S1": {"Vzz_1e21_V_per_m2": 3.16, "asymmetry": 0.84, "Vzz_axis": "at 87° to its shortest bond (to Th)", "isotope": "33S", "quadrupole_coupling_size_MHz": 5.3, "highest_NQR_line_MHz": 2.94}, "S2": {"Vzz_1e21_V_per_m2": 1.97, "asymmetry": 0.38, "Vzz_axis": "at 66° to its shortest bond (to Th)", "isotope": "33S", "quadrupole_coupling_size_MHz": 3.31, "highest_NQR_line_MHz": 1.69}, "S3": {"Vzz_1e21_V_per_m2": -2.72, "asymmetry": 0.95, "Vzz_axis": "at 23° to its shortest bond (to Th)", "isotope": "33S", "quadrupole_coupling_size_MHz": 4.56, "highest_NQR_line_MHz": 2.6}, "S4": {"Vzz_1e21_V_per_m2": -1.3, "asymmetry": 0.21, "Vzz_axis": "at 86° to its shortest bond (to Th)", "isotope": "33S", "quadrupole_coupling_size_MHz": 2.18, "highest_NQR_line_MHz": 1.1}, "S5": {"Vzz_1e21_V_per_m2": -1.95, "asymmetry": 0.96, "Vzz_axis": "at 13° to its shortest bond (to Th)", "isotope": "33S", "quadrupole_coupling_size_MHz": 3.27, "highest_NQR_line_MHz": 1.87}}}, "structure": {"cell": {"a": 8.628, "b": 7.648, "c": 12.095, "beta": 90.34}, "sites": [["Ba", "4e", 0.0093, 0.0509, 0.3319], ["Th", "4e", 0.252, 0.5695, 0.491], ["Th", "4e", 0.4983, 0.5213, 0.1784], ["S", "4e", 0.0374, 0.1764, 0.0778], ["S", "4e", 0.2725, 0.6913, 0.7165], ["S", "4e", 0.2831, 0.1658, 0.812], ["S", "4e", 0.2882, 0.5474, 0.9981], ["S", "4e", 0.4593, 0.1608, 0.1003]], "relaxed_in": "r²SCAN+rVV10", "starting_structure": "a calculated one from the Materials Project"}, "ground_state": {"method": "r²SCAN+rVV10", "program": "dft", "energy_above_hull_meV_per_atom": 0, "magnetic_order": "none"}, "notes_on_the_results": {"notes": ["By Löwdin's projections, S1's p orbital along the axis of Vzz holds 1.56 electrons, and the two across it 1.56 each on average; S2's p orbital along the axis of Vzz holds 1.55 electrons, and the two across it 1.57 each on average; S3's p orbital along the axis of Vzz holds 1.58 electrons, and the two across it 1.55 each on average. These counts move charge from anions to cations, so they compare only between sites with like neighbours, and to about 0.03 electron. In our tests an imbalance of under 0.2 electron followed the gradient poorly.", "Where the asymmetry is near 1, Vzz's sign and axis say little."]}, "run_times": {"this_property": ["r²SCAN+rVV10 single point with electric field gradients (32 atoms, 48 k-points): 23 s on 16 vCPUs (AMD EPYC).", "r²SCAN+rVV10 single point (32 atoms, 48 k-points): 32 s on 16 vCPUs (AMD EPYC).", "Together these used 15 vCPU-minutes."]}}